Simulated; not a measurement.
{"formula": "Na3Cd2AuO6", "space_group": "C2/m", "property": "spin–orbit splittings at the band edges", "method": {"name": "r²SCAN with spin–orbit coupling", "program": "dft", "known_error": "In our tests on 11 semiconductors with no atom heavier than tellurium, r²SCAN's split-off energies were typically 5% under the measured ones (in Carrier and Wei, arXiv:cond-mat/0403409), while its gaps are usually too narrow, and its spin splittings have had only one test against measurement (Sakano et al., arXiv:1205.3005)."}, "notes": ["The bands, and so the gap, were made self-consistent with spin–orbit coupling, with no atom moved.", "The crystal has an inversion, which with time reversal keeps every level twofold, so no band's spins are split.", "Coordinates of k are in the reciprocal axes of the conventional cell.", "The remaining notes are on the crystal's structure and ground state.", "The gap of an oxide of Zn, Cd, In or tetravalent Sn in r²SCAN is often half the real one."], "structure": {"cell": {"a": 5.71, "b": 9.835, "c": 5.688, "beta": 110.12}, "sites": [["Na", "2a", 0, 0, 0], ["Na", "4g", 0, 0.3359, 0], ["Cd", "4h", 0, 0.1669, 0.5], ["Au", "2d", 0, 0.5, 0.5], ["O", "4i", 0.276, 0, 0.7098], ["O", "8j", 0.2191, 0.3523, 0.7182]], "relaxed_in": "r²SCAN", "starting_structure": "a calculated one from the Alexandria database"}, "values": {"r²SCAN_gap_without_the_coupling_eV": 1.78, "r²SCAN_gap_with_the_coupling_eV": 1.82, "valence_top_at": "zone-boundary point k = (0.5, 0.5, −0.5)", "conduction_bottom_at": "zone-boundary point k = (0, 1, 0.5)", "valence_spin_splitting_meV": 0, "valence_spin_splitting_coefficient_α_eV_Å": 0, "conduction_spin_splitting_meV": 0, "conduction_spin_splitting_coefficient_α_eV_Å": 0}, "ground_state": {"method": "r²SCAN", "program": "dft", "energy_above_hull_meV_per_atom": 0, "magnetic_order": "none"}, "notes_on_the_results": {"notes": ["Without the coupling, neither edge is a threefold level that lies clear of the other bands, so no split-off energy is given."]}, "run_times": {"this_property": ["r²SCAN+SOC single point with band energies (12 atoms, 4×4×4 k-mesh, with a search for the band edges over many further k-points): 11 s on 16 vCPUs (Intel Xeon)."]}}